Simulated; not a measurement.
{"film": "organosilicate glass (SiCOH) with CH₂ as a quarter of its bridges", "guest": "Mn", "charge": "+1", "method": "Plane-wave PAW DFT in our DFT code, at Γ, in fixed periodic cells with one added atom of the guest. Many starts were proposed by a learned potential, and r²SCAN found every structure here, with a cutoff of 330 eV, coarse grids and a held total spin. Energies are single points at those structures, with a free spin and the program's search for lower electronic states, in r²SCAN, r²SCAN+rVV10 and PBEsol at 570 eV, and in HSE06 and DD-PBE0 at 510 eV. (The cutoffs are smooth, and the program's warnings quote their upper ends, 10% higher.) Another method may prefer another site, spin or path than r²SCAN's. DD-PBE0 is PBE0 with 1/ε∞ of exact exchange, here 0.44. A full shell with a wide gap was tested for a magnetic state only in r²SCAN. There is no spin–orbit coupling, and no thermal or zero-point term. A cell's highest filled and lowest empty Kohn–Sham levels are given where they lie at the guest, shifted for its images, which can put them outside the gap.", "cells": "The film is modelled by 5 periodic cells, with no surface, which were chosen from 12 for a low energy and a wide gap. Each was built from chosen groups, with no dangling bond, by Wooten, Winer and Weaire's bond switching on our own rough springs, at a chosen 1.75 g/cm³, so its chemistry is assumed, and a deposited film has more defects. The learned potential PET-MAD-S 1.6 then relaxed each, with or without a brief anneal, and kept whichever of 50 or more local disturbances lowered it, and r²SCAN+rVV10 relaxed it to zero stress. This record uses 3 of them.", "check_against_measurements": "This film and charge haven't been checked. In the method's main check, which it missed, singly charged ions' barriers in SiO₂ and As₂Se₃ were about a quarter too low. Six looser comparisons were from 56% too low to 31% too high, and four disputed or doubtful measurements were missed by factors of 2 to 9.", "known_errors": "Cells' barriers scatter by a median 21% of their mean. A missed chain leaves a barrier too high, and a missed site too low. Searched twice as hard from another seed, 11 barriers under 2.8 eV moved by a mean of 7% (37% at worst). Higher ones are usually too high: 11 moved by a mean of 12% (39% at worst), mostly downwards. The RPA, at r²SCAN's structures, differed from 113 full shells' barriers by a mean of 4%, and VASP's r²SCAN from 14 barriers by 1%. In cells four times as large, 9 barriers at charge +1 moved by a mean of 1.4%, and 3 other saddles weren't found again. Real films have rarer and deeper traps, and other defects, than a few small cells do.", "film_alone": {"atoms_in_a_cell": {"Si": 32, "C": 16, "O": 48, "H": 32}, "density_g_per_cm3": 1.85, "r²SCAN_permittivity_at_Γ_as_a_median_of_three_cells": {"static": 3.51, "optical": 2.25}, "gap_at_Γ_eV": {"r²SCAN": 5.6, "r²SCAN+rVV10": 5.43, "PBEsol": 5.04, "HSE06": 6.34, "DD-PBE0": 8.67}}, "definitions": "A cell's barrier is the highest top on the lowest chain of hops found that takes the guest from its lowest site to a site at least 10 Å away, and counts from the lowest site. The search, in r²SCAN, pulled the guest from the low sites in many directions, ran elastic bands between some of them, converged the saddles that mattered, and relaxed to both sides of each. The other methods were run only at the first site and r²SCAN's one or two highest tops, so they can miss their own highest. It's that atom's own barrier, with no field and no other defect. The charge is the whole cell's, and the barrier has no correction for its images. The film's strain energy is that of its atoms as they stand, with the guest taken away, over the untouched film. Its lasting change compares the last site with the first, each emptied and relaxed. Two of the film's atoms count as bonded up to 0.33 Å over their covalent radii's sum, unless both are Si, Ge, B or P and they share two or more N, O or C neighbours. A bond is listed as broken or made only if their distance also changes by over 0.5 Å, and a metal's contacts with metals, Si or Ge aren't listed.", "this_charge's_mean_energy_over_the_stablest_at_mid-gap_eV": {"r²SCAN": 0.54, "HSE06": 0.27}, "mean_barrier_eV": {"r²SCAN": 0.87, "r²SCAN+rVV10": 0.86, "PBEsol": 0.79, "HSE06": 0.9, "DD-PBE0": 0.94}, "methods_spread_percent_of_r²SCAN's": 17, "methods_agree_on_the_cells'_order": true, "rates": {"about": "log₁₀ of the rate a second of such a move, from each method's mean barrier, with an assumed prefactor of 10¹³ a second, no field, and the film and the charge unchanged. An error of 0.2 eV is 1.5 powers of ten at 400 °C.", "100 °C": {"r²SCAN": 1.2, "r²SCAN+rVV10": 1.4, "PBEsol": 2.3, "HSE06": 0.8, "DD-PBE0": 0.3, "r²SCAN's_slowest_and_fastest_cells": [-1.6, 3.2]}, "400 °C": {"r²SCAN": 6.5, "r²SCAN+rVV10": 6.6, "PBEsol": 7.1, "HSE06": 6.3, "DD-PBE0": 6.0, "r²SCAN's_slowest_and_fastest_cells": [4.9, 7.6]}}, "by_cell": {"cell 1": {"search": "221 pulls and 6 bands met 31 sites and 11 converged saddles, in 5,373 force calls, of which the last 3,636 gained little or nothing.", "barrier_eV": {"r²SCAN": 0.72, "r²SCAN+rVV10": 0.72, "PBEsol": 0.7, "HSE06": 0.82, "DD-PBE0": 0.82}, "r²SCAN": {"lowest_site": {"film's_bonds_changed": "none", "neighbours_Å": "O 2.26, O 2.27", "guest's_Bader_charge_e": 0.91, "cell's_moment_μB": 6.0, "guest's_Hirshfeld_moment_μB": 5.62, "highest_filled_level": {"over_the_film's_valence_edge_eV": 1.06, "share_on_the_guest": 0.69}, "lowest_empty_level": {"over_the_film's_valence_edge_eV": 2.86, "share_on_the_guest": 0.89}, "film's_strain_energy_eV": 0.48, "atoms_within_3.6_Å_of_the_guest_xyz": "O -0.35 1.03 1.98; O 1.54 -1.51 0.71; O -0.94 2.75 0.16; H -1.07 -2.70 0.47; Si -0.31 2.69 1.67; Si 0.92 -2.52 1.94; O 2.96 -0.70 -1.37; Si 3.01 -1.61 -0.03; Si -0.20 0.28 3.48"}, "highest_top": {"distance_from_the_lowest_site_Å": 7.5, "film's_bonds_changed_since_then": "none", "neighbours_Å": "O 2.19, O 2.32, O 2.33", "guest's_Bader_charge_e": 0.9, "cell's_moment_μB": 4.0, "guest's_Hirshfeld_moment_μB": 3.97, "highest_filled_level": {"over_the_film's_valence_edge_eV": 2.51, "share_on_the_guest": 0.75}, "lowest_empty_level": {"over_the_film's_valence_edge_eV": 3.39, "share_on_the_guest": 0.44}, "film's_strain_energy_eV": 0.6, "atoms_within_3.6_Å_of_the_guest_xyz": "O -0.52 0.69 -2.01; O 1.75 -0.32 -1.50; O -1.96 0.99 0.77; H -0.07 -1.52 2.13; H 0.09 0.09 2.78; C -0.60 -0.75 2.69; Si 1.07 0.75 -2.60; Si -2.21 -0.26 1.89; O 2.60 -1.45 0.75; O -2.48 -1.03 -1.60; Si -2.00 0.16 -2.58; Si 3.04 -1.03 -0.76; H 1.21 2.80 -1.39; H -2.28 -2.54 1.09"}, "hops": [{"top_eV": 0.57, "neighbours_at_the_top_Å": "O 2.29, O 2.50", "next_site_eV": 0.48, "neighbours_there_Å": "O 2.26, O 2.27", "guest_moves_Å": 4.3, "film's_largest_move_Å": 0.2, "lesser_sites_passed": 2}, {"top_eV": 0.71, "neighbours_at_the_top_Å": "O 2.30, O 2.62", "next_site_eV": 0.14, "neighbours_there_Å": "O 2.19, O 2.28, O 2.34", "guest_moves_Å": 4.4, "film's_largest_move_Å": 0.7}, {"top_eV": 0.72, "neighbours_at_the_top_Å": "O 2.19, O 2.32, O 2.33", "next_site_eV": 0.4, "neighbours_there_Å": "O 2.25, O 2.26, O 2.51", "guest_moves_Å": 3.1, "film's_largest_move_Å": 1.0}, {"top_eV": 0.66, "neighbours_at_the_top_Å": "O 2.16", "next_site_eV": 0.15, "neighbours_there_Å": "O 2.22, O 2.25, O 2.35", "guest_moves_Å": 3.0, "film's_largest_move_Å": 0.4}], "film's_bonds_changed_at_the_end": "none", "lasting_change_in_the_film_eV": 0.0}}, "cell 2": {"search": "211 pulls and 5 bands met 40 sites and 11 converged saddles, in 7,257 force calls, of which the last 3,613 gained little or nothing.", "barrier_eV": {"r²SCAN": 1.08, "r²SCAN+rVV10": 1.08, "PBEsol": 1.0, "HSE06": 1.07, "DD-PBE0": 1.11}, "r²SCAN": {"lowest_site": {"film's_bonds_changed": "none", "neighbours_Å": "O 2.23, O 2.23, O 2.53", "guest's_Bader_charge_e": 0.91, "cell's_moment_μB": 6.0, "guest's_Hirshfeld_moment_μB": 5.53, "highest_filled_level": {"over_the_film's_valence_edge_eV": 1.2, "share_on_the_guest": 0.62}, "lowest_empty_level": {"over_the_film's_valence_edge_eV": 3.02, "share_on_the_guest": 0.9}, "film's_strain_energy_eV": 0.56, "atoms_within_3.6_Å_of_the_guest_xyz": "O -0.77 0.67 -1.99; O -0.71 2.12 -0.05; O 1.94 0.23 -1.60; H 1.59 -2.29 0.43; Si -0.74 2.30 -1.71; C 2.59 -2.02 0.07; H 2.96 -1.23 0.74; Si 2.54 -1.32 -1.63; H -2.34 0.14 2.48; Si -1.61 -0.25 -3.05; Si -0.89 3.20 1.17"}, "highest_top": {"distance_from_the_lowest_site_Å": 11.9, "film's_bonds_changed_since_then": "none", "neighbours_Å": "O 2.12, H 2.27", "guest's_Bader_charge_e": 0.91, "cell's_moment_μB": 6.0, "guest's_Hirshfeld_moment_μB": 5.46, "highest_filled_level": {"over_the_film's_valence_edge_eV": 0.6, "share_on_the_guest": 0.51}, "lowest_empty_level": {"over_the_film's_valence_edge_eV": 2.08, "share_on_the_guest": 0.91}, "film's_strain_energy_eV": 0.53, "atoms_within_3.6_Å_of_the_guest_xyz": "O 0.78 -1.96 0.19; H -1.46 -0.78 -1.55; H 0.83 1.23 1.93; H -0.66 2.03 1.33; C -1.57 -1.87 -1.43; C 0.23 2.14 1.98; H 2.47 0.11 1.73; Si 0.02 -2.81 -1.10; H 1.29 2.58 -0.98; H -3.02 0.80 -1.10; Si 2.32 -2.26 0.88; C 2.62 -0.90 2.12"}, "hops": [{"top_eV": 0.64, "neighbours_at_the_top_Å": "O 2.19, O 2.28", "next_site_eV": 0.34, "neighbours_there_Å": "O 2.27, O 2.30, O 2.59", "guest_moves_Å": 9.9, "film's_largest_move_Å": 0.2, "lesser_sites_passed": 4}, {"top_eV": 1.08, "neighbours_at_the_top_Å": "O 2.12, H 2.27", "next_site_eV": 0.81, "neighbours_there_Å": "O 2.15, O 2.48", "guest_moves_Å": 5.1, "film's_largest_move_Å": 0.7, "lesser_sites_passed": 1}], "film's_bonds_changed_at_the_end": "none", "lasting_change_in_the_film_eV": 0.0}}, "cell 3": {"search": "170 pulls and 10 bands met 29 sites and 14 converged saddles, in 4,856 force calls, of which the last 3,606 gained little or nothing.", "barrier_eV": {"r²SCAN": 0.8, "r²SCAN+rVV10": 0.78, "PBEsol": 0.68, "HSE06": 0.8, "DD-PBE0": 0.89}, "r²SCAN": {"lowest_site": {"film's_bonds_changed": "none", "neighbours_Å": "O 2.16, O 2.34, O 2.43", "guest's_Bader_charge_e": 0.91, "cell's_moment_μB": 6.0, "guest's_Hirshfeld_moment_μB": 5.5, "highest_filled_level": {"over_the_film's_valence_edge_eV": 1.2, "share_on_the_guest": 0.6}, "lowest_empty_level": {"over_the_film's_valence_edge_eV": 3.0, "share_on_the_guest": 0.9}, "film's_strain_energy_eV": 0.58, "atoms_within_3.6_Å_of_the_guest_xyz": "O 1.38 -0.69 1.51; O -0.17 2.26 0.58; O 1.94 1.38 -0.49; H 1.59 -0.96 -2.14; Si 1.00 2.73 -0.48; O 1.13 -2.86 -0.03; H -2.10 -1.93 -1.36; Si 2.03 -2.20 1.14; O 0.85 1.59 2.86; Si 1.80 0.27 2.89; Si -0.19 2.64 2.21; O 0.29 2.93 -1.90; C 2.66 -0.76 -2.23; Si 3.09 0.90 -1.59"}, "highest_top": {"distance_from_the_lowest_site_Å": 7.5, "film's_bonds_changed_since_then": "none", "neighbours_Å": "O 2.24, O 2.32, O 2.53, O 2.62", "guest's_Bader_charge_e": 0.99, "cell's_moment_μB": 6.0, "guest's_Hirshfeld_moment_μB": 5.33, "highest_filled_level": {"over_the_film's_valence_edge_eV": 2.2, "share_on_the_guest": 0.52}, "lowest_empty_level": {"over_the_film's_valence_edge_eV": 3.13, "share_on_the_guest": 0.89}, "film's_strain_energy_eV": 0.49, "atoms_within_3.6_Å_of_the_guest_xyz": "O 1.36 0.19 1.77; O 0.22 2.20 -0.71; O -2.13 1.07 -0.86; O 0.31 -2.28 -1.25; O 1.19 -2.33 1.25; Si -1.41 2.51 -0.66; Si 1.12 -1.29 2.51; O -1.95 -1.25 -2.03; Si -0.52 -1.80 -2.58; Si 1.32 -3.03 -0.21; Si 1.47 1.73 2.42; O 0.29 -0.61 -3.34; O -0.09 2.15 2.66; O -0.36 -1.31 3.15; Si -2.85 0.09 -1.97; O -1.67 3.07 0.80"}, "hops": [{"top_eV": 0.33, "neighbours_at_the_top_Å": "O 2.12", "next_site_eV": 0.25, "neighbours_there_Å": "O 2.18, O 2.27", "guest_moves_Å": 3.1, "film's_largest_move_Å": 0.3, "lesser_sites_passed": 1}, {"top_eV": 0.77, "neighbours_at_the_top_Å": "O 2.27, O 2.57, O 2.58", "next_site_eV": 0.3, "neighbours_there_Å": "O 2.27, O 2.30, O 2.40", "guest_moves_Å": 4.4, "film's_largest_move_Å": 0.4}, {"top_eV": 0.8, "neighbours_at_the_top_Å": "O 2.24, O 2.32, O 2.53, O 2.62", "next_site_eV": 0.16, "neighbours_there_Å": "O 2.26, O 2.32, O 2.65", "guest_moves_Å": 6.3, "film's_largest_move_Å": 0.4, "lesser_sites_passed": 2}], "film's_bonds_changed_at_the_end": "none", "lasting_change_in_the_film_eV": 0.0}}}, "doubts": ["Some of these results are doubtful; see the notes after them."], "notes_on_the_results": {"doubts": ["At the highest top in cell 1, the state in r²SCAN, r²SCAN+rVV10 and PBEsol has a moment of about 4 μB, but the structure was found with 6.", "At the highest top in cell 1, the program questions the state or energy in r²SCAN, r²SCAN+rVV10 and PBEsol (changed_orbitals).", "In cell 2 a clearly lower chain also goes 10 Å, but was followed only as far as a shallow site, so the barrier may be too high.", "At the highest top in cell 3, the state in PBEsol has a moment of about 4 μB, but the structure was found with 6.", "At the highest top in cell 3, the program questions the state or energy in PBEsol (changed_orbitals)."]}, "run_times": ["further relaxations at one charge, in r²SCAN at the searches' cutoff, in our DFT code, 3 runs (129 atoms): 142 to 159 s each on one H100.", "a stretch of the search for hops, in r²SCAN at the searches' cutoff, in our DFT code, 3 runs (129 atoms): 1,016 to 1,451 s each on one H100.", "single points in r²SCAN, with the search for lower states, in our DFT code, 7 runs (128 to 129 atoms): 83 to 664 s each on 8 vCPUs (AMD EPYC 9755).", "single points in r²SCAN, then r²SCAN+rVV10, then PBEsol, with the search for lower states, in our DFT code, 8 runs (129 atoms): 175 to 382 s each on 8 vCPUs (AMD EPYC 9755).", "single points in HSE06, then DD-PBE0, with the search for lower states, in our DFT code, 8 runs (129 atoms): 31 to 53 s each on one H100.", "relaxations of the film with the guest taken out, in r²SCAN at the searches' cutoff, in our DFT code, 3 runs (128 atoms): 171 to 194 s each on 4 vCPUs (AMD EPYC 9755)."]}